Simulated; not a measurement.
{"formula": "C10H6O4", "space_group": "Fdd2", "property": "spin–orbit splittings at the band edges", "method": {"name": "r²SCAN with spin–orbit coupling", "program": "dft", "known_error": "In our tests on 11 semiconductors with no atom heavier than tellurium, r²SCAN's split-off energies were typically 5% under the measured ones (in Carrier and Wei, arXiv:cond-mat/0403409), while its gaps are usually too narrow, and its spin splittings have had only one test against measurement (Sakano et al., arXiv:1205.3005)."}, "notes": ["The bands, and so the gap, were made self-consistent with spin–orbit coupling, with no atom moved.", "Coordinates of k are in the reciprocal axes of the conventional cell.", "The remaining notes are on the crystal's structure and ground state.", "In a crystal of molecules, the gap in r²SCAN+rVV10 was typically 35 to 45% narrower than by G₀W₀ in our tests."], "values": {"r²SCAN_gap_without_the_coupling_eV": 2.19, "r²SCAN_gap_with_the_coupling_eV": 2.19, "valence_top_at": "Γ", "conduction_bottom_at": "near k = (0.01, 0.05, 0.49)", "valence_spin_splitting_meV": 0, "valence_spin_splitting_coefficient_α_eV_Å": "under 0.05", "conduction_spin_splitting_meV": 0}, "structure": {"cell": {"a": 14.665, "b": 29.849, "c": 3.541}, "sites": [["C", "16b", 0.0014, 0.0256, 0], ["C", "16b", 0.0357, 0.1782, 0.5906], ["C", "16b", 0.0799, 0.4521, 0.6219], ["C", "16b", 0.0873, 0.1426, 0.4733], ["C", "16b", 0.0891, 0.2167, 0.5269], ["H", "16b", 0.0324, 0.3234, 0.205], ["H", "16b", 0.0757, 0.1069, 0.473], ["H", "16b", 0.0723, 0.2511, 0.5884], ["O", "16b", 0.0692, 0.0451, 0.8772], ["O", "16b", 0.0814, 0.4063, 0.5911]], "relaxed_in": "r²SCAN+rVV10", "starting_structure": "a measured one from the Crystallography Open Database"}, "ground_state": {"method": "r²SCAN+rVV10", "program": "dft", "energy_above_hull_meV_per_atom": 351, "magnetic_order": "none"}, "notes_on_the_results": {"notes": ["Without the coupling, neither edge is a threefold level that lies clear of the other bands, so no split-off energy is given.", "Spins at the valence edge: the band's two branches lie within 1 meV of each other. Near Γ they have no splitting that is linear in k, or one with a coefficient under 0.05 eV Å.", "Spins at the conduction edge: the band's two branches lie within 1 meV of each other. The edge is a valley away from the k-points at which time reversal makes them meet, so it has no linear coefficient.", "The remaining notes are on the crystal's structure and ground state.", "Its volume ends 10% smaller and its cell's c ends 6% shorter than in the measured structure from which it began. The calculation leaves out thermal and zero-point expansion."]}, "run_times": {"this_property": ["r²SCAN single point (40 atoms, 40 k-points): 17 s on 4 vCPUs (AMD EPYC).", "r²SCAN single point (40 atoms, 192 k-points): 19 s on 16 vCPUs (AMD EPYC).", "r²SCAN single point with band energies, 3 runs (40 atoms, 40 k-points): from 11 s (bands at 11 k-points) to 22 s (bands at 73 k-points) on 16 vCPUs (AMD EPYC), summing to 44 s.", "r²SCAN+SOC single point with band energies (40 atoms, 40 k-points, with a search for the band edges over many further k-points): 50 s on 16 vCPUs (AMD EPYC).", "Together these used 31 vCPU-minutes."]}}